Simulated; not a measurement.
{"formula": "Zr11Fe4Zn9", "space_group": "Cmmm", "property": "relaxed structure and formation energy", "method": {"name": "r²SCAN", "program": "dft", "known_error": "On magnetic metals in our tests, it missed measured formation enthalpies by 0.08 eV per atom and volumes by 2% on average. Its competing phases and elements may have used any of our builds. Put on one zero, their energies agreed within 0.13 meV per atom in nine of ten, but about one magnetic run in fifty ended in another state."}, "notes": ["A learned potential took the relaxation's first steps, and DFT finished it. No distortion of lower symmetry was looked for, except any that an order of spins or orbitals brings, so the crystal may be unstable against one.", "The hull is built from a list of measured and predicted phases of these elements, in the same method. Most of those were relaxed by a learned potential and then loosely by DFT, which in a few left the potential's cell as it was.", "In our tests the cohesive energies of 22 transition metals missed by 0.4 eV per atom on average, and a compound carries its elements' errors in proportion.", "The states at the Fermi level are averaged over about 0.1 eV.", "A label such as Zr1 counts that element's sites, in the structure's order.", "The formation energy is relative to ω-Zr (lower in r²SCAN than its usual form), ferromagnetic bcc Fe and hcp Zn.", "Our list of phases has no other structure of this formula, so none was compared.", "r²SCAN puts the magnetic metals Cr, Fe and Co too low in energy beside many of their compounds, so one that has been made can seem unstable, most of all where that element is among its competing phases. In our tests, the formation energies of CoSb, Co₂P, Zr₂Co, HfCo₂, FeGe, FeSi and Cr₃Si lay about 0.1 to 0.2 eV per atom above measured ones, but those of Pt's alloys with Cr or Fe (CrPt₃, FePt, FePt₃ and Fe₃Pt) lay about as far below.", "r²SCAN can give a metal moments that are too large, or that the real one lacks, and can choose the wrong order."], "structure": {"cell": {"a": 12.972, "b": 19.614, "c": 3.325}, "sites": [["Zr", "2a", 0, 0, 0], ["Zr", "4g", 0.2937, 0, 0], ["Zr", "4i", 0, 0.1644, 0], ["Zr", "4i", 0, 0.3629, 0], ["Zr", "8p", 0.2435, 0.1683, 0], ["Fe", "8q", 0.1454, 0.4032, 0.5], ["Zn", "2c", 0.5, 0, 0.5], ["Zn", "8q", 0.1066, 0.2623, 0.5], ["Zn", "8q", 0.1415, 0.0716, 0.5]], "relaxed_in": "r²SCAN", "before_relaxation": {"source": "a calculated one from the Alexandria database", "space_group": "Cmmm", "cell": {"a": 13.188, "b": 19.814, "c": 3.25}, "sites": [["Zr", "2a", 0, 0, 0], ["Zr", "4g", 0.3063, 0, 0], ["Zr", "4i", 0, 0.1607, 0], ["Zr", "4i", 0, 0.3705, 0], ["Zr", "8p", 0.2426, 0.17, 0], ["Fe", "8q", 0.1514, 0.3988, 0.5], ["Zn", "2c", 0.5, 0, 0.5], ["Zn", "8q", 0.1029, 0.2634, 0.5], ["Zn", "8q", 0.1458, 0.0698, 0.5]]}}, "values": {"formation_energy_eV_per_atom": -0.229, "energy_above_hull_meV_per_atom": 62, "cohesive_energy_eV_per_atom": 4.17, "band_gap_eV": 0.0, "states_at_fermi_level_per_eV_per_atom": 0.5, "unenhanced_sommerfeld_coefficient_mJ_per_K2_per_mol_of_atoms": 1.17, "density_g_per_cm3": 7.13, "volume_Å3_per_atom": 17.63, "magnetic_order": "ferromagnetic", "kind_of_order_is_decided_in_this_method": true, "net_moment_μB_per_formula_unit": 4.83, "dimensions_of_bonding": 3, "is_polar": false, "nearest_neighbours_Å": {"Zr–Fe": 2.61, "Fe–Zn": 2.68, "Zn–Zn": 2.77, "Zr–Zn": 2.85}, "neighbours": {"Zr1": "8 Zn at 2.85 Å and 4 Zr (2 at 3.23 and 2 at 3.33 Å)", "Zr2 and Zr4": "4 Fe at 2.64 Å, 6 Zn at 2.93 to 3.16 Å and 4 Zr at 3.33 to 3.38 Å", "Zr3": "8 Zn (4 at 2.89 and 4 at 3.07 Å) and 5 Zr (2 at 3.16, 1 at 3.23 and 2 at 3.33 Å)", "Zr5": "2 Fe at 2.61 Å, 6 Zn (2 at 2.85, 2 at 2.90 and 2 at 3.05 Å) and 6 Zr at 3.16 to 3.38 Å", "Fe": "6 Zr (2 at 2.61 and 4 at 2.64 Å) and 3 Zn (1 at 2.68 and 2 at 2.81 Å)", "Zn1": "4 Fe at 2.68 Å, 8 Zr (4 at 3.15 and 4 at 3.16 Å) and 2 Zn at 3.33 Å", "Zn2 and Zn3": "3 Zn (1 at 2.77 to 2.81 and 2 at 3.33 Å), 1 Fe at 2.81 Å and 8 Zr at 2.85 to 3.07 Å"}, "shortest_distances_of_other_pairs_Å": {"Fe–Fe": 3.33}, "lowest_mixture_of_other_formulas": [{"formula": "ZrZn", "space_group": "Pm-3m", "share_of_atoms": 0.75, "formation_energy_eV_per_atom": -0.322, "structure_is_from": "the Materials Project"}, {"formula": "ZrFe2", "space_group": "Fd-3m", "share_of_atoms": 0.25, "formation_energy_eV_per_atom": -0.199, "structure_is_from": "the Materials Project"}], "energy_above_that_mixture_meV_per_atom": 62}, "run_times": {"relaxation_and_ground_state": ["The learned potential PET-OMat, first guess at the structure, which DFT may not use (24 atoms): 13 s on 4 vCPUs (AMD EPYC).", "r²SCAN single point (24 atoms, 24 k-points, spin-polarised): 91 s on 4 vCPUs (Intel Xeon).", "r²SCAN single point, 30 runs: from 11 s (24 atoms, 99 k-points, light settings) to 3.2 min (48 atoms, 56 k-points, spin-polarised, light settings) on 16 vCPUs, summing to 30 min.", "r²SCAN relaxation, 3 runs (108 k-points, spin-polarised): from 84 s (24 atoms, 9 steps) to 3.2 min (48 atoms, 4 steps) on 16 vCPUs, summing to 6.2 min.", "r²SCAN single point, 2 runs (24 atoms, 90 k-points, spin-polarised, light settings): 45 to 50 s each on 16 vCPUs (AMD EPYC).", "r²SCAN single point with band energies (24 atoms, 216 k-points, bands at 121 k-points, spin-polarised): 1.7 min on 16 vCPUs (AMD EPYC).", "Together these used 11 vCPU-hours."]}}